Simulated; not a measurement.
{"formula": "CdC2O4·3H2O", "space_group": "P-1", "property": "band gap under pressure", "method": {"name": "r²SCAN+rVV10, from cells of slightly less and more volume with the shape and atoms relaxed, at 0 K", "program": "dft", "known_error": "In our tests of r²SCAN on nine mostly stiff crystals without moments, the gap's dE/d ln V was on average 1.0 eV from the measured one and its dE/dP 7 meV per GPa, though a soft crystal's error per GPa can be many times that."}, "notes": ["Its molecules, chains or layers are only weakly bound to one another, so the modulus, and any slope per GPa, is rough.", "The remaining notes are on the crystal's structure and ground state.", "The gap in r²SCAN+rVV10 is typically 20 to 30% too narrow, by our tests."], "caution": "Some of these results are doubtful; see the notes after them.", "values": {"gap_slope_with_pressure_meV_per_GPa": -36.4, "gap_slope_with_log_volume_eV": 1.05, "least_direct_gap_slope_with_log_volume_eV": null, "hydrostatic_bulk_modulus_GPa": 28.9}, "structure": {"cell": {"a": 5.98, "b": 6.501, "c": 8.352, "alpha": 74.54, "beta": 73.57, "gamma": 80.73}, "sites": [["Cd", "2i", 0.0497, 0.2978, 0.2049], ["H", "2i", 0.0379, 0.8887, 0.1444], ["H", "2i", 0.2405, 0.0094, 0.5678], ["H", "2i", 0.2815, 0.9023, 0.1683], ["H", "2i", 0.388, 0.7619, 0.4148], ["H", "2i", 0.3968, 0.8386, 0.6808], ["H", "2i", 0.3986, 0.304, 0.7219], ["C", "2i", 0.0593, 0.3961, 0.5486], ["C", "2i", 0.4325, 0.584, 0.9414], ["O", "2i", 0.0875, 0.3937, 0.6928], ["O", "2i", 0.1183, 0.2424, 0.4771], ["O", "2i", 0.1581, 0.9867, 0.1135], ["O", "2i", 0.2214, 0.5566, 0.9622], ["O", "2i", 0.2867, 0.8551, 0.6087], ["O", "2i", 0.4318, 0.7232, 0.3034], ["O", "2i", 0.459, 0.2673, 0.1641]], "relaxed_in": "r²SCAN+rVV10", "starting_structure": "a calculated one from the Materials Project"}, "ground_state": {"method": "r²SCAN+rVV10", "program": "dft", "energy_above_hull_meV_per_atom": 37, "band_gap_eV": 4.05, "magnetic_order": "none"}, "notes_on_the_results": {"notes": ["With 2% less and more volume (steps of 0.02 in ln V), and the shape and atoms relaxed, the pressure changes by +0.62 and −0.54 GPa, which is a bulk modulus of 28.9 GPa. Each 1% of volume changes a by 0.11%, b by 0.33% and c by 0.47%, and the angles too.", "The r²SCAN+rVV10 gap changes by −22 meV when squeezed and by +20 meV when stretched, so dE/d ln V is 1.05 eV and dE/dP is −36.4 meV per GPa.", "The least direct gap changes by −32 meV when squeezed and by +17 meV when stretched. Those make no single slope. The squeezed side alone gives a dE/d ln V of 1.58 eV and the stretched side 0.85, and neither counts as a result.", "The remaining notes are on the crystal's structure and ground state.", "The crystal's relaxation began in space group P1 with 32 atoms in the primitive cell, and ended within 0.03 Å of the higher symmetry of space group P-1."]}, "run_times": {"this_property": ["r²SCAN+rVV10 relaxation in a fixed cell, 11 runs (32 atoms, 140 k-points): from 20 s (3 steps) to 72 s (6 steps) on 16 vCPUs, summing to 7.8 min.", "r²SCAN+rVV10 single point with band energies, 3 runs (32 atoms, 40 k-points): from 8 s to 29 s (both of those: bands at 97 k-points) on 16 vCPUs, summing to 56 s.", "Together these used 2.3 vCPU-hours."]}}